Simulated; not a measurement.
{"material": "amorphous Sn₆₂Zn₃₈ oxide", "family": "amorphous oxide semiconductors", "design": {"base": "Zn", "second": "Sn", "second_percent": 62, "third": null, "third_percent": 0, "fourth": null, "fourth_percent": 0}, "nominal_atomic_percent": {"O": 61.83, "Sn": 23.66, "Zn": 14.5}, "method": "One cell of this glass, which learned potentials quenched from the melt and DFT then relaxed. One cell's values scatter about the glass's. Springs kept the hot anions from pairing. So fast a quench leaves more disorder than a real glass has, and the composition may really crystallise or unmix. VASP then calculated the cells in r²SCAN+rVV10 at one k-point, without spin. A cell counts as relaxed if no force is over 0.15 eV/Å. A learned potential proposes how the ions follow a strain or a field, and directions in which it slides are pinned. That can leave one cell's modulus a fifth too high. The moduli are Voigt's averages, an upper bound. Neighbours are counted within 1.32 times the cation's usual distance to its three nearest anions, and their means are over the cations. The mean bond length averages each kind of bond's median. The formation energy is from the elements' crystals and molecules, whose runs had their own cutoff and k-meshes, with no correction. The electrons' responses are plain r²SCAN's. ε∞ is from our DFT code, by perturbation theory on a 3×3×3 mesh, with the cells as VASP had relaxed them. The ions' part of κ is VASP's, with Born charges from a finite field at one k-point. The spectrum is VASP's, of independent electrons on a 3×3×3 mesh, with the empty bands raised by HSE06's shift. Tauc's line is fitted where α is 30,000 to 200,000 per cm, and no gap is given where it ends well below the cells' lowest transitions. The index is at 633 nm, from our DFT code's ε∞, with that spectrum's dispersion.", "check_against_measurements": {"summary": "Against measurements on dense films and bulk glasses of oxides and oxynitrides, this method's mean error, and its root-mean-square error in a change, were: density 1% low and 5% (45 cases); Young's modulus 18% low and 21% (29 cases); index 1% high and 3% (34 cases); dielectric constant κ 3% low and 37% (76 cases); Tauc gap 13% low and 23% (31 cases, and 1 with no value). Over amorphous materials of all sorts, they were 1% high and 2% for 50 bond lengths, and 1% high and 13% for 53 coordination numbers. No formation energy or thermal conductivity was compared. Those cases had ε∞ from VASP's finite field at one k-point, so the index and κ with our DFT code's ε∞ haven't been compared with measurements.", "properties": {"density": {"bar": "met", "least_change_taken_as_resolved": "12%"}, "Young's modulus": {"bar": "missed, with an error in a change of 21% (23% among films), against a bar of 11% and 64% for predicting no change", "least_change_taken_as_resolved": "26%"}, "refractive index": {"bar": "missed, with an error in a change of 4.1% among films, against a bar of 3.5% and 19% for predicting no change", "least_change_taken_as_resolved": "7%"}, "dielectric constant κ": {"bar": "missed, with an error in a change of 37% (45% among films), against a bar of 15% and 90% for predicting no change", "least_change_taken_as_resolved": "57%"}, "mean bond length": {"bar": "missed, with an error in a change of 2.7% among films, against a bar of 2% and 22% for predicting no change", "least_change_taken_as_resolved": "4%"}, "mean coordination number": {"bar": "missed, with an error in a change of 13% (15% among films), against a bar of 10% and 69% for predicting no change", "least_change_taken_as_resolved": "17%"}}}, "atoms_in_the_cell": {"O": 62, "Sn": 24, "Zn": 14}, "density_g_per_cm3": 6.289, "youngs_modulus_gpa": 122.196, "mean_coordination": 5.395, "mean_bond_length_angstrom": 2.049, "formation_energy_ev_per_atom": -1.708, "static_dielectric_constant": 16.322, "refractive_index": 2.12, "bulk_modulus_gpa": 97.545, "shear_modulus_gpa": 47.318, "electronic_dielectric_constant": 4.259, "hse06_gap_between_levels_at_gamma_ev": 2.361, "failures": [], "structure_from_the_learned_potential": {"cubic_cell_side_angstrom": 10.836, "positions_angstrom": {"O": [[6.645, 6.56, 10.041], [2.138, 5.875, 5.928], [7.82, 5.005, 1.088], [2.389, 7.76, 8.875], [2.585, 4.758, 8.376], [4.187, 1.582, 4.114], [6.84, 9.198, 5.89], [9.376, 7.756, 4.575], [10.647, 9.57, 2.496], [7.555, 9.483, 9.932], [6.678, 7.445, 3.115], [5.344, 10.125, 3.435], [8.028, 4.15, 8.0], [6.091, 0.731, 9.123], [9.253, 2.553, 2.733], [6.748, 6.311, 5.598], [3.295, 0.668, 1.466], [1.695, 9.618, 0.537], [3.016, 2.148, 9.265], [4.657, 6.155, 7.368], [0.676, 1.134, 2.938], [0.393, 2.835, 8.188], [0.505, 7.291, 1.069], [9.912, 4.537, 5.56], [6.726, 1.741, 3.28], [10.183, 8.783, 9.457], [8.91, 1.018, 8.641], [3.701, 10.166, 9.532], [2.402, 3.743, 0.766], [5.34, 8.388, 0.835], [4.565, 4.25, 4.738], [5.251, 8.408, 8.611], [5.391, 5.568, 1.967], [4.116, 7.065, 3.897], [3.128, 0.271, 6.668], [7.113, 4.156, 3.927], [8.771, 7.539, 1.105], [1.13, 7.104, 3.871], [7.867, 7.318, 7.64], [5.206, 3.148, 7.011], [9.247, 0.205, 0.775], [0.799, 5.563, 9.853], [5.934, 0.734, 5.921], [5.247, 2.964, 1.593], [7.73, 2.732, 0.025], [1.445, 8.561, 6.478], [9.081, 5.861, 9.755], [5.376, 4.087, 9.829], [10.424, 6.659, 7.13], [10.531, 3.8, 0.496], [2.367, 3.102, 6.135], [8.401, 10.501, 4.077], [3.572, 6.26, 0.016], [2.782, 9.578, 3.991], [8.08, 2.166, 5.856], [1.347, 10.8, 8.616], [6.251, 0.216, 0.803], [4.146, 8.7, 6.209], [10.135, 5.583, 2.765], [0.892, 1.717, 0.088], [9.588, 10.138, 6.641], [1.463, 3.839, 3.435]], "Sn": [[7.888, 0.12, 6.018], [0.552, 5.282, 4.51], [2.63, 7.804, 5.02], [3.713, 4.494, 6.7], [8.47, 7.777, 9.443], [2.738, 9.475, 7.812], [5.724, 5.776, 3.999], [4.309, 10.56, 5.133], [7.383, 4.578, 9.829], [4.256, 4.492, 0.664], [10.168, 5.727, 0.589], [5.106, 0.977, 2.269], [5.558, 9.747, 10.114], [6.008, 2.628, 5.164], [7.318, 3.256, 2.011], [0.768, 2.803, 1.824], [7.802, 0.781, 10.279], [2.375, 0.498, 10.442], [9.561, 0.473, 2.727], [6.791, 6.923, 1.191], [5.994, 7.664, 6.89], [10.257, 7.647, 2.815], [1.397, 3.565, 9.746], [1.281, 6.31, 8.018]], "Zn": [[4.488, 6.667, 9.251], [7.673, 8.586, 4.268], [1.948, 1.73, 7.453], [10.558, 9.461, 0.392], [4.755, 8.476, 2.691], [2.811, 2.826, 4.335], [2.149, 7.627, 0.069], [8.675, 5.672, 6.826], [10.264, 8.387, 6.2], [9.341, 2.764, 7.903], [1.851, 10.334, 2.46], [5.0, 2.277, 8.777], [10.281, 10.497, 8.423], [8.936, 3.318, 4.524]]}}, "structure_relaxed_by_dft": {"cubic_cell_side_angstrom": 10.789, "positions_angstrom": {"O": [[6.597, 6.535, 9.987], [2.15, 5.845, 5.893], [7.805, 4.996, 1.073], [2.39, 7.717, 8.843], [2.56, 4.712, 8.345], [4.208, 1.559, 4.108], [6.811, 9.201, 5.928], [9.267, 7.72, 4.559], [10.559, 9.52, 2.508], [7.523, 9.454, 9.853], [6.665, 7.416, 3.115], [5.4, 10.062, 3.438], [7.944, 4.157, 7.907], [6.036, 0.718, 9.054], [9.251, 2.562, 2.677], [6.733, 6.247, 5.606], [3.288, 0.674, 1.482], [1.689, 9.564, 0.566], [2.986, 2.141, 9.252], [4.64, 6.126, 7.35], [0.66, 1.117, 2.954], [0.336, 2.781, 8.16], [0.468, 7.256, 1.079], [9.888, 4.497, 5.559], [6.75, 1.729, 3.245], [10.163, 8.753, 9.417], [8.756, 0.961, 8.426], [3.674, 10.119, 9.515], [2.364, 3.705, 0.784], [5.297, 8.36, 0.836], [4.554, 4.226, 4.709], [5.202, 8.386, 8.573], [5.382, 5.518, 1.955], [4.09, 7.002, 3.862], [3.161, 0.268, 6.646], [7.106, 4.146, 3.904], [8.7, 7.533, 1.07], [1.1, 7.089, 3.871], [7.852, 7.318, 7.617], [5.201, 3.14, 6.99], [9.181, 0.217, 0.766], [0.789, 5.536, 9.829], [5.962, 0.768, 5.93], [5.23, 2.943, 1.588], [7.695, 2.721, 10.768], [1.46, 8.539, 6.445], [9.047, 5.819, 9.691], [5.334, 4.065, 9.791], [10.389, 6.613, 7.077], [10.458, 3.766, 0.468], [2.353, 3.077, 6.093], [8.375, 10.523, 4.155], [3.544, 6.234, 0.053], [2.842, 9.514, 3.937], [8.122, 2.197, 5.859], [1.355, 10.757, 8.581], [6.23, 0.214, 0.788], [4.156, 8.644, 6.167], [10.076, 5.525, 2.768], [0.849, 1.677, 0.11], [9.647, 10.093, 6.584], [1.456, 3.817, 3.424]], "Sn": [[7.907, 0.15, 6.162], [0.573, 5.255, 4.518], [2.631, 7.766, 4.993], [3.701, 4.468, 6.674], [8.456, 7.743, 9.424], [2.754, 9.432, 7.788], [5.718, 5.757, 3.982], [4.376, 10.505, 5.142], [7.337, 4.563, 9.744], [4.21, 4.454, 0.67], [10.093, 5.686, 0.595], [5.106, 0.964, 2.268], [5.529, 9.704, 10.072], [6.026, 2.638, 5.15], [7.297, 3.249, 1.975], [0.705, 2.783, 1.834], [7.761, 0.778, 10.184], [2.358, 0.495, 10.427], [9.491, 0.465, 2.735], [6.733, 6.902, 1.186], [5.985, 7.629, 6.879], [10.174, 7.594, 2.819], [1.352, 3.526, 9.711], [1.272, 6.273, 8.003]], "Zn": [[4.444, 6.639, 9.226], [7.589, 8.673, 4.228], [1.928, 1.708, 7.407], [10.502, 9.426, 0.411], [4.666, 8.464, 2.676], [2.828, 2.809, 4.29], [2.125, 7.593, 0.097], [8.596, 5.677, 6.724], [10.235, 8.336, 6.144], [9.26, 2.765, 7.683], [1.831, 10.295, 2.481], [4.953, 2.266, 8.743], [10.26, 10.464, 8.375], [8.932, 3.321, 4.464]]}}, "run_times": ["melt and quench on the learned potential PET-MAD-S 1.6, 5 runs (100 to 102 atoms): 2,978 to 4,493 s each on 16 vCPUs (AMD EPYC, Intel Xeon).", "r²SCAN response to a field in our DFT code, 4 runs (100 to 102 atoms): 28 to 34 s each on one H100."]}